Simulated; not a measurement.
{"formula": "Sr2SnAs2", "space_group": "P4/mbm", "property": "relaxed structure and formation energy", "method": {"name": "r²SCAN+rVV10", "program": "dft"}, "notes": ["A learned potential took the relaxation's first steps, and DFT finished it. No distortion of lower symmetry was looked for, except any that an order of spins or orbitals brings, so the crystal may be unstable against one.", "The values with spin–orbit coupling rest on a further run, with no atom moved. All the others leave it out.", "The hull is built from a list of measured and predicted phases of these elements, in the same method. Most of those were relaxed by a learned potential and then loosely by DFT, which in a few left the potential's cell as it was.", "The states at the Fermi level are averaged over about 0.1 eV.", "Our list of phases has no other structure of this formula, so none was compared."], "structure": {"cell": {"a": 7.833, "c": 4.471}, "sites": [["Sr", "4g", 0.1778, 0.6778, 0], ["Sn", "2b", 0, 0, 0.5], ["As", "4h", 0.3811, 0.8811, 0.5]], "relaxed_in": "r²SCAN+rVV10", "before_relaxation": {"source": "a calculated one from the Alexandria database", "space_group": "P4/mbm", "cell": {"a": 7.905, "c": 4.517}, "sites": [["Sr", "4g", 0.1782, 0.6782, 0], ["Sn", "2b", 0, 0, 0.5], ["As", "4h", 0.3816, 0.8816, 0.5]]}}, "values": {"formation_energy_eV_per_atom": -0.946, "energy_above_hull_meV_per_atom": 133, "cohesive_energy_eV_per_atom": 3.64, "band_gap_eV": 0.0, "states_at_fermi_level_per_eV_per_atom": 0.43, "unenhanced_sommerfeld_coefficient_mJ_per_K2_per_mol_of_atoms": 1.02, "density_g_per_cm3": 5.37, "volume_Å3_per_atom": 27.43, "magnetic_order": "none", "formation_energy_with_spin_orbit_eV_per_atom": -0.947, "band_gap_with_spin_orbit_eV": 0.0, "states_at_fermi_level_with_spin_orbit_per_eV_per_atom": 0.44, "dimensions_of_bonding": 3, "is_polar": false, "nearest_neighbours_Å": {"As–As": 2.63, "Sn–As": 3.13, "Sr–As": 3.17}, "neighbours": {"Sr": "6 As (2 at 3.17 and 4 at 3.26 Å) and 4 Sn at 3.65 Å", "Sn": "4 As at 3.13 Å and 8 Sr at 3.65 Å", "As": "1 As at 2.63 Å, 2 Sn at 3.13 Å and 6 Sr (2 at 3.17 and 4 at 3.26 Å)"}, "shortest_distances_of_other_pairs_Å": {"Sr–Sr": 3.94}, "lowest_mixture_of_other_formulas": [{"formula": "SrSnAs", "space_group": "P4/nmm", "share_of_atoms": 0.353, "formation_energy_eV_per_atom": -0.907, "structure_is_by_analogy": true}, {"formula": "Sr14Sn3As12", "space_group": "R3", "share_of_atoms": 0.341, "formation_energy_eV_per_atom": -1.241, "structure_is_from": "the Materials Project"}, {"formula": "Sr5Sn2As6", "space_group": "Pbam", "share_of_atoms": 0.306, "formation_energy_eV_per_atom": -1.099, "structure_is_from": "the Materials Project"}], "energy_above_that_mixture_meV_per_atom": 133}, "notes_on_the_results": {"notes": ["Through its 6 As, Sr shares faces with 3 Sr, edges with 6 Sr and 4 Sn, and corners with 8 Sr (Sr–As–Sr 140°) and 4 Sn. Through its 4 As, Sn shares edges with 8 Sr, and corners with 8 Sr and 4 Sn (Sn–As–Sn 125°).", "The formation energy is relative to fcc Sr (ferromagnetic in r²SCAN+rVV10, unlike the real metal; the moments lower that metal by about 8 meV per Sr atom), grey Sn and grey As.", "No moments survive from a start with parallel spins."], "on_the_method": {"known_error": "On compounds with a large volume per atom in our tests, it missed measured formation enthalpies by 0.06 eV per atom and volumes by 1.7% on average. Its competing phases and elements may have used any of our builds. Put on one zero, their energies agreed within 0.13 meV per atom in nine of ten, but about one magnetic run in fifty ended in another state."}}, "run_times": {"relaxation_and_ground_state": ["The learned potential PET-MAD, first guess at the structure, which DFT may not use (10 atoms): 14 s on 4 vCPUs (AMD EPYC).", "r²SCAN+rVV10 single point, 4 runs (10 atoms): from 9 s (128 k-points, light settings) to 19 s (350 k-points) on 4 vCPUs (Intel Xeon), summing to 51 s.", "r²SCAN+rVV10 relaxation, 2 runs (10 atoms, 5 steps): 8 s (128 k-points) and 11 s (350 k-points) on 16 vCPUs (AMD EPYC).", "r²SCAN+rVV10 single point with band energies (10 atoms, 160 k-points, bands at 90 k-points): 8 s on 16 vCPUs (AMD EPYC).", "r²SCAN+rVV10 single point with density of states (10 atoms, 64 k-points, 512-point k-mesh for the density of states): 7 s on 16 vCPUs (AMD EPYC).", "r²SCAN+rVV10+SOC single point with density of states (10 atoms, 64 k-points, 512-point k-mesh for the density of states): 16 s on 16 vCPUs (AMD EPYC).", "Together these used 18 vCPU-minutes."]}}